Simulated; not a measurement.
{"formula": "Y6TeS12", "space_group": "R-3", "property": "band gap", "method": {"name": "HSE06, without phonons or spin–orbit coupling, but for the values that name the coupling", "program": "dft", "known_error": "In our tests on 27 semiconductors to which it gave under 1 eV, HSE06 missed the measured gap by 0.2 eV on average."}, "notes": ["The change that spin–orbit coupling makes to the gap is from HSE06 made self-consistent with it.", "Coordinates of k are in the reciprocal axes of the conventional cell."], "caution": "Some of these results are doubtful; see the notes after them.", "values": {"band_gap_eV": 0.15, "gap_type": "indirect, but nearly direct", "valence_top_at": "zone-boundary point k = (0.5, 0, 0.5)", "conduction_bottom_at": "Γ", "least_direct_gap_eV": 0.18, "least_direct_gap_at": "Γ", "band_gap_with_spin_orbit_eV": 0.16, "gap_type_with_spin_orbit": "direct", "valence_top_with_spin_orbit_at": "Γ", "least_direct_gap_with_spin_orbit_eV": 0.16}, "structure": {"cell": {"a": 11.758, "c": 11.38}, "sites": [["Y", "18f", 0.0431, 0.2667, 0.6336], ["Te", "3a", 0, 0, 0], ["S", "18f", 0.0308, 0.2184, 0.3966], ["S", "18f", 0.0704, 0.2098, 0.8836]], "relaxed_in": "r²SCAN", "starting_structure": "a calculated one from the Alexandria database"}, "ground_state": {"method": "r²SCAN", "program": "dft", "energy_above_hull_meV_per_atom": 85, "band_gap_eV": 0.0, "band_gap_with_spin_orbit_eV": 0.0, "magnetic_order": "none"}, "notes_on_the_results": {"notes": ["In so narrow a gap the coupling may have inverted the bands, which this calculation doesn't check.", "The remaining notes are on the crystal's structure and ground state.", "The ground state's Fermi level lies about 1.6 eV below a gap of about 0.8 eV, with 2 holes between them for every 19 atoms."]}, "run_times": {"this_property": ["HSE06 single point with band energies, 6 runs (19 atoms): from 35 s (3×3×3 k-mesh, bands at 5 k-points) to 82 s (54 k-points, bands at 3 k-points) on 16 vCPUs (AMD EPYC), summing to 5.1 min.", "r²SCAN+SOC single point with band energies (19 atoms, 81 k-points, with a search for the band edges over many further k-points): 41 s on 16 vCPUs (AMD EPYC).", "HSE06+SOC single point with band energies, 2 runs (19 atoms, 3×3×3 k-mesh): 4.6 min (bands at 2 k-points) and 5.5 min (bands at 3 k-points) on 16 vCPUs (AMD EPYC).", "Together these used 4.2 vCPU-hours."]}}